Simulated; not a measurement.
{"property": "how strain changes a hop's barrier", "host": "hcp Ru", "formula": "Ru", "defect": "W on a site of Ru paired with a vacancy of Ru", "symbol": "W_Ru–v_Ru", "method": "Plane-wave PAW DFT, in a supercell of 96 sites with 4×4×4 k-points, Methfessel–Paxton smearing of 0.2 eV and the defect's own symmetry, at 0 K and without vibrations, dispersion or spin–orbit coupling. The starts are the lowest form and the highest saddle of the lowest path for long-range travel that a search with elastic bands had found in r²SCAN, without strain and with an older build. That path keeps the vacancy within 3.8 Å of the guest. PBEsol relaxed the atoms to 0.005 eV/Å without strain, and to 0.01 at each strain of the series. The saddle, to twice those forces, came from a minimum-mode search on 2×2×2 k-points that tested its curvature and order once but not its ends, and was mostly followed by relaxations across that mode and our own Newton steps along it. r²SCAN and RPBE each moved the atoms again, without strain. Each method has its own lattice and elastic constants, and its cutoff's middle is 390 eV in PBEsol, 450 eV in r²SCAN and 390 eV in RPBE. Each relaxed cell was searched for lower electronic states of that symmetry. A strained one starts from the unstrained structure and magnetic order, so another form may come lower under strain. Dipoles come from the stress less the perfect supercell's, averaged over the defect's own symmetry.", "known_error": "This kind missed its check against measurements. The main methods missed five measured migration volumes, all small and four of them in metals, by 93% of their mean size on average, and one in its sign. PBEsol came within 15% on average of ten activation volumes of diffusion in Cu, Ag, Au and Al, but those are mostly the vacancy's formation. Five interstitials' anisotropies at rest in bcc metals came within 4% on average, though four were measured only as one range. No compound or saddle's anisotropy was checked. The k-mesh suits the barrier and the migration volume, in which its error mostly cancels, but is coarse for each state's own relaxation volume and dipole. ", "definitions": "Strain and stress are positive in tension. The conventional cell's a lies along x and its b in the plane of x and y, and tensors are listed as xx, yy, zz, yz, xz and xy. The elastic dipole is minus the formation energy's slope in the strain, with the atoms' chemical potentials fixed. The relaxation volume is that energy's slope in the pressure, where 1 Å³ is 6.24 meV/GPa. It's the crystal's change of volume at a fixed number of sites. An atom's listed neighbours are only its nearest, and may leave out bonds that are over about a tenth longer. So these volumes and the series leave out the new site that a vacancy's atom may take elsewhere, which its formation volume and enthalpy would include. The barrier is the saddle's energy over the lowest form's, which needn't lie beside it, and leaves out the defect's formation. The migration dipole is the saddle's less the mean over the lowest form's orientations, and a positive migration volume means that pressure raises the barrier. Under biaxial strain the crystal is a film on the named plane with a free face, and under uniaxial stress a bar along the named direction with free sides, both by linear elasticity. Slopes are for the printed orientation under each equivalent plane or direction. The series takes at each sign the one that lowers the energy most, as if the defect could turn, and does so for the form and the saddle separately, so it gives the easiest copy of this hop, which needn't be enough for long-range travel. The barrier's slopes hold only while a strain splits the lowest form's orientations by less than kT.", "notes": ["In this host the slopes under biaxial strain or uniaxial stress may depend on the k-mesh. In three of eight repeats on a finer k-mesh in non-cubic metals, a single defect's slope under biaxial strain or uniaxial stress moved by 12 to 17%, while its volume held.", "Another form lay within 0.15 eV of the lowest, and could fall below it under strain.", "Another path's top lay within 0.15 eV of this saddle, and could come lower under strain."], "host_crystal": {"space_group": "P6_3/mmc", "a_b_c_Å": {"PBEsol": [2.691, 2.691, 4.247], "r²SCAN": [2.704, 2.704, 4.262], "RPBE": [2.734, 2.734, 4.312]}, "volume_per_atom_Å3": {"PBEsol": 13.32, "r²SCAN": 13.49, "RPBE": 13.96}, "bulk_modulus_GPa": {"PBEsol": 347, "r²SCAN": 338, "RPBE": 296}, "elastic_constants_in_PBEsol_GPa": {"C11": 630, "C12": 203, "C13": 189, "C33": 711, "C44": 209, "C66": 214}}, "lowest_form": {"structure_in_PBEsol": {"point_group_within_0.04_Å": "m", "in_words": "One W has 11 Ru at 2.61 to 2.75 Å, and lies on a site of Ru, which in the perfect crystal has 12 neighbours at a mean 2.66 Å. A site of Ru, which in the perfect crystal has 12 neighbours at a mean 2.66 Å, is empty, with 1 W at 2.55 Å and 11 Ru at 2.60 to 2.70 Å from its middle.", "nearest_atoms_Å": ["W -0.65 0.38 -1.03", "Ru 0.65 -1.89 3.14", "Ru 1.96 0.39 3.14", "Ru -0.70 1.96 1.04", "Ru -2.05 -0.38 1.04", "Ru -0.68 0.39 3.15", "Ru 0.65 -1.91 -1.09", "Ru 1.98 0.39 -1.09", "Ru 0.66 -0.38 -3.24", "Ru -0.69 1.95 -3.20", "Ru 1.99 -2.70 1.04", "Ru 3.33 -0.37 1.04", "Ru 1.99 1.95 1.03", "Ru -2.04 -0.37 -3.20", "Ru -0.69 -2.69 1.03", "Ru 0.67 2.74 -1.08", "Ru -2.04 -1.95 -1.08", "Ru -2.05 2.74 -1.09", "Ru -3.40 0.41 -1.09"]}, "Bader_charges_and_volumes_in_PBEsol": "W +0.82 e and 13.9 Å³", "elastic_dipole_eV": {"PBEsol": [-4.7, -4.4, -3.4, 0.7, -1.3, 0.3], "r²SCAN": [-4.6, -4.2, -3.4, 0.7, -1.2, 0.3], "RPBE": [-4.0, -3.7, -2.8, 0.6, -1.1, 0.3]}, "relaxation_volume_Å3": {"PBEsol": -1.9, "r²SCAN": -1.9, "RPBE": -1.9}}, "saddle": {"structure_in_PBEsol": {"point_group_within_0.04_Å": "1", "in_words": "One W has 12 Ru at 2.61 to 2.81 Å, and lies on a site of Ru, which in the perfect crystal has 12 neighbours at a mean 2.66 Å. One Ru lies between the sites, with 4 Ru at 2.39 to 2.52 Å. A site of Ru, which in the perfect crystal has 12 neighbours at a mean 2.66 Å, is empty, with 1 W at 2.57 Å and 10 Ru at 2.58 to 2.88 Å from its middle. A site of Ru, which in the perfect crystal has 12 neighbours at a mean 2.66 Å, is empty, with 11 Ru at 2.56 to 2.88 Å from its middle.", "nearest_atoms_Å": ["W -0.46 1.42 -1.55", "Ru 0.07 -0.41 0.52", "Ru -2.02 0.76 0.53", "Ru 0.89 -0.92 2.75", "Ru 0.90 -0.94 -1.71", "Ru 2.24 -1.69 0.52", "Ru -1.79 -0.91 -1.55", "Ru -1.78 -0.90 2.59", "Ru -0.47 1.40 2.60", "Ru 2.18 1.43 -1.59", "Ru 2.17 1.43 2.63", "Ru -0.49 -3.18 -1.59", "Ru -0.49 -3.19 2.63", "Ru -0.48 3.00 0.52", "Ru 3.52 0.67 0.52", "Ru -1.83 0.66 -3.70", "Ru 0.84 -3.98 0.52", "Ru 0.88 0.66 -3.75", "Ru -0.48 2.98 -3.72", "Ru -3.18 -1.68 0.52"]}, "Bader_charges_and_volumes_in_PBEsol": "W +0.80 e and 13.4 Å³; Ru +0.04 e and 15.8 Å³", "elastic_dipole_eV": {"PBEsol": [3.0, -1.1, 3.5, 0.3, -0.9, -4.4], "r²SCAN": [3.3, -0.3, 3.5, 0.3, -0.8, -3.9], "RPBE": [3.2, -0.5, 3.6, 0.3, -0.7, -3.9]}, "relaxation_volume_Å3": {"PBEsol": 0.8, "r²SCAN": 1.0, "RPBE": 1.1}}, "hop": {"largest_moves_between_its_ends": "Ru by (1.4, 2.3, 0.0) Å", "barrier_eV": {"PBEsol": 2.45, "r²SCAN": 2.39, "RPBE": 2.19}, "migration_dipole_eV": {"PBEsol": [7.6, 3.5, 6.9, 0.3, -0.9, -4.4], "r²SCAN": [7.7, 4.1, 6.9, 0.3, -0.8, -3.9], "RPBE": [7.1, 3.4, 6.4, 0.3, -0.7, -3.9]}, "migration_volume_Å3": {"PBEsol": 2.7, "r²SCAN": 2.9, "RPBE": 3.0}, "slopes_of_the_barrier": {"meV_per_%_of_biaxial_strain": {"(0 0 1)": {"PBEsol": -74, "r²SCAN": -81, "RPBE": -71}}, "meV_per_%_of_strain_under_uniaxial_stress": {"[1 0 0]": {"PBEsol": -53, "r²SCAN": -53, "RPBE": -50}, "[1 1 0]": {"PBEsol": 34, "r²SCAN": 25, "RPBE": 27}, "[0 1 0]": {"PBEsol": -62, "r²SCAN": -61, "RPBE": -57}}}, "classical_rates_with_an_assumed_prefactor_of_1e13_per_s": {"at_400_°C": {"log10_of_hops_per_s": {"PBEsol": -5.3, "r²SCAN": -4.9, "RPBE": -3.4}, "factor_at_1_GPa_of_pressure": {"PBEsol": 0.74, "r²SCAN": 0.73, "RPBE": 0.72}, "range_of_the_methods_in_decades": 1.9}}}, "agreement_of_the_methods": "Each of the defect's volumes and slopes has 3 methods. Of the 7 that aren't close to zero, they agree on every sign, and their range is a median 9% of the largest size.", "series_in_PBEsol": {"hydrostatic_pressure": {"volume_change_%": [-1.5, 0.0, 1.5], "pressure_GPa": [5.41, 0.0, -5.01], "lowest_form": {"mean_distance_from_W_to_its_11_nearest_Ru_Å": [2.664, 2.677, 2.69], "mean_distance_from_an_empty_site_of_Ru_to_its_neighbours_Å": [2.626, 2.643, 2.661]}, "saddle": {"mean_distance_from_W_to_its_12_nearest_Ru_Å": [2.685, 2.698, 2.712], "mean_distance_from_an_empty_site_of_Ru_to_its_neighbours_less_any_that_has_left_its_site_Å": [2.665, 2.681, 2.697]}, "barrier_eV": [2.537, 2.447, 2.358]}, "biaxial_strain_on_(0 0 1)": {"strain_%": [-2.0, -1.0, 0.0, 1.0, 2.0], "stress_GPa": [-16.55, -7.79, 0.0, 6.87, 12.88], "volume_change_per_unit_strain": 1.47, "lowest_form": {"mean_distance_from_W_to_its_11_nearest_Ru_Å": [2.648, 2.662, 2.677, 2.692, 2.706], "mean_distance_from_an_empty_site_of_Ru_to_its_neighbours_Å": [2.613, 2.628, 2.643, 2.658, 2.673]}, "saddle": {"mean_distance_from_W_to_its_12_nearest_Ru_Å": [2.671, 2.685, 2.698, 2.712, 2.726], "mean_distance_from_an_empty_site_of_Ru_to_its_neighbours_less_any_that_has_left_its_site_Å": [2.655, 2.668, 2.681, 2.694, 2.707]}, "barrier_eV": [2.566, 2.514, 2.447, 2.367, 2.278]}, "uniaxial_stress_along_[1 0 0]_unless_another_is_named": {"strain_%": [-1.0, 0.0, 1.0], "stress_GPa": [-5.65, 0.0, 5.15], "volume_change_per_unit_strain": 0.54, "lowest_form": {"direction": ["[1 0 0]", null, "[1 1 0]"], "mean_distance_from_W_to_its_11_nearest_Ru_Å": [2.671, 2.677, 2.682], "mean_distance_from_an_empty_site_of_Ru_to_its_neighbours_Å": [2.638, 2.643, 2.649]}, "saddle": {"direction": ["[1 1 0]", null, "[0 1 0]"], "mean_distance_from_W_to_its_12_nearest_Ru_Å": [2.693, 2.698, 2.705], "mean_distance_from_an_empty_site_of_Ru_to_its_neighbours_less_any_that_has_left_its_site_Å": [2.677, 2.681, 2.686]}, "barrier_eV": [2.413, 2.447, 2.385]}}, "run_times": ["PBEsol relaxation and search for lower states of the perfect supercell, in the DFT code (96 atoms): 56 s on 32 vCPUs (AMD EPYC).", "PBEsol relaxation and search for lower states, in the DFT code (95 atoms): 470 s on 32 vCPUs (AMD EPYC).", "PBEsol relaxations and searches for lower states under strain of the perfect supercell, in the DFT code, 5 runs (96 atoms): 111 to 219 s each on 32 vCPUs (AMD EPYC).", "PBEsol relaxations and searches for lower states under strain, in the DFT code, 3 runs (95 atoms): 1,075 to 1,697 s each on 32 vCPUs (AMD EPYC).", "PBEsol saddle search, in the DFT code (95 atoms): 273 s on 32 vCPUs (AMD EPYC).", "PBEsol saddle search and search for lower states, in the DFT code (95 atoms): 735 s on 32 vCPUs (AMD EPYC).", "PBEsol saddle searches and searches for lower states under strain, in the DFT code, 3 runs (95 atoms): 1,360 to 2,154 s each on 32 vCPUs (AMD EPYC, Intel Xeon).", "r²SCAN relaxation and search for lower states of the perfect supercell, in the DFT code (96 atoms): 87 s on 32 vCPUs (AMD EPYC).", "r²SCAN relaxation and search for lower states, in the DFT code (95 atoms): 1,055 s on 32 vCPUs (Intel Xeon).", "r²SCAN saddle search and search for lower states, in the DFT code (95 atoms): 1,267 s on 32 vCPUs (AMD EPYC).", "RPBE relaxation and search for lower states of the perfect supercell, in the DFT code (96 atoms): 60 s on 32 vCPUs (AMD EPYC).", "RPBE relaxation and search for lower states, in the DFT code (95 atoms): 791 s on 32 vCPUs (AMD EPYC).", "RPBE saddle search and search for lower states, in the DFT code (95 atoms): 730 s on 32 vCPUs (AMD EPYC)."]}